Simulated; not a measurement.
{"formula": "Y2ScAg", "space_group": "P4mm", "property": "plasma frequency and Fermi velocity", "method": {"name": "r²SCAN", "program": "The DFT code and BoltzTraP2 26.3.1", "known_error": "In our tests on 28 metals, its plasma frequencies missed the measured ones by 13% in the median and were mostly too high, most of all in the magnets Fe and FeSn, at 1.7 and 2.6 times the measured."}, "notes": ["BoltzTraP2 interpolated the bands from 700 irreducible k-points. The sums over the Fermi surface are at 300 K, without spin–orbit coupling, averaged over magnetic domains. The plasma frequency is Drude's, unscreened. All electrons are taken to have one mean free path λ, which isn't calculated. Correlations that make electrons heavier are left out.", "These are the figures of the magnetic order that is given, and can change much with that order.", "The remaining notes are on the crystal's structure and ground state.", "r²SCAN can give a metal moments that are too large, or that the real one lacks, and can choose the wrong order."], "caution": "The crystal's structure or ground state is in some doubt; see the notes after the results.", "structure": {"cell": {"a": 3.53, "c": 8.532}, "sites": [["Y", "1a", 0, 0, 0], ["Y", "1b", 0.5, 0.5, 0.3097], ["Sc", "1a", 0, 0, 0.5877], ["Ag", "1b", 0.5, 0.5, 0.7681]], "relaxed_in": "r²SCAN", "starting_structure": "a calculated one from the Alexandria database"}, "values": {"plasma_frequency_eV": 2.36, "rms_fermi_velocity_1e5_m_per_s": 2.45, "resistivity_times_mean_free_path_1e-16_ohm_m2": 24.5, "lowest_plasma_frequency_eV": 1.45, "highest_plasma_frequency_eV": 2.7, "resistivity_times_mean_free_path_along_best_axis_1e-16_ohm_m2": 19.5, "resistivity_times_mean_free_path_along_worst_axis_1e-16_ohm_m2": 50.3}, "ground_state": {"method": "r²SCAN", "program": "dft", "energy_above_hull_meV_per_atom": 70, "magnetic_order": "antiferromagnetic"}, "notes_on_the_results": {"notes": ["The plasma frequency is 2.70 eV in the ab plane and 1.45 along c, with a root mean square of 2.36. On their own k-mesh, these sums have 0.94 states per eV and atom at the Fermi level.", "The resistivity times λ is 19.5 × 10⁻¹⁶ Ω m² in the ab plane and 50.3 along c, with a harmonic mean of 24.5.", "The remaining notes are on the crystal's structure and ground state.", "In its magnetic order, a distortion strains the crystal by up to 0.3%, which is averaged out in the structure that is given."]}, "run_times": {"this_property": ["r²SCAN single point with band energies, 5 runs (8 atoms, 980 k-points, spin-polarised): from 1.8 min (bands at 104 k-points) to 4.0 min (bands at 270 k-points) on 16 vCPUs (Intel Xeon), summing to 14 min.", "BoltzTraP2, band interpolation and Boltzmann transport, 3 runs (8 atoms, 14 bands): from 5 s (104 irreducible k-points) to 5 s (700 irreducible k-points) on 4 vCPUs, summing to 15 s.", "Together these used 3.7 vCPU-hours."]}}